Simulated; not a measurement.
{"formula": "Ba6Sb2I3Br", "space_group": "C2/m", "property": "plasma frequency and Fermi velocity", "method": {"name": "r²SCAN+rVV10", "program": "The DFT code and BoltzTraP2 26.3.1", "known_error": "In our tests on 28 metals, its plasma frequencies missed the measured ones by 13% in the median and were mostly too high, most of all in the magnets Fe and FeSn, at 1.7 and 2.6 times the measured."}, "notes": ["BoltzTraP2 interpolated the bands from 861 irreducible k-points. The sums over the Fermi surface are at 300 K, without spin–orbit coupling. The plasma frequency is Drude's, unscreened. All electrons are taken to have one mean free path λ, which isn't calculated. Correlations that make electrons heavier are left out."], "structure": {"cell": {"a": 21.552, "b": 4.972, "c": 9.786, "beta": 104.36}, "sites": [["Ba", "4i", 0.1622, 0, 0.5925], ["Ba", "4i", 0.1728, 0, 0.0666], ["Ba", "4i", 0.4961, 0, 0.2582], ["Sb", "4i", 0.3375, 0, 0.177], ["I", "2a", 0, 0, 0], ["I", "4i", 0.3331, 0, 0.6691], ["Br", "2c", 0, 0, 0.5]], "relaxed_in": "r²SCAN+rVV10", "starting_structure": "a calculated one from the Alexandria database"}, "values": {"plasma_frequency_eV": 2.68, "rms_fermi_velocity_1e5_m_per_s": 5.51, "resistivity_times_mean_free_path_1e-16_ohm_m2": 39.7, "lowest_plasma_frequency_eV": 2.51, "highest_plasma_frequency_eV": 2.79, "resistivity_times_mean_free_path_along_best_axis_1e-16_ohm_m2": 36.8, "resistivity_times_mean_free_path_along_worst_axis_1e-16_ohm_m2": 42.3}, "ground_state": {"method": "r²SCAN+rVV10", "program": "dft", "energy_above_hull_meV_per_atom": 20, "magnetic_order": "none"}, "notes_on_the_results": {"notes": ["The plasma frequency is 2.79 eV at 2° from c, 2.73 at 2° from the normal to the bc plane and 2.51 along b, with a root mean square of 2.68. On their own k-mesh, these sums have 0.38 states per eV and atom at the Fermi level.", "The resistivity times λ is 36.8 × 10⁻¹⁶ Ω m² at 4° from c, 40.4 at 4° from the normal to the bc plane and 42.3 along b, with a harmonic mean of 39.7."]}, "run_times": {"this_property": ["r²SCAN+rVV10 single point with band energies, 7 runs (12 atoms, 96 k-points): from 21 s (bands at 50 k-points) to 1.8 min (bands at 861 k-points) on 16 vCPUs (Intel Xeon), summing to 7.8 min.", "BoltzTraP2, band interpolation and Boltzmann transport, 4 runs (12 atoms, 4 bands): from 2 s (50 irreducible k-points) to 6 s (861 irreducible k-points) on 4 vCPUs (AMD EPYC), summing to 13 s.", "Together these used 2.1 vCPU-hours."]}}